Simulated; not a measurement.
{"formula": "Cr5Se8", "space_group": "P-3m1", "property": "plasma frequency and Fermi velocity", "method": {"name": "r²SCAN", "program": "The DFT code and BoltzTraP2 26.3.1", "known_error": "In our tests on 28 metals, its plasma frequencies missed the measured ones by 13% in the median and were mostly too high, most of all in the magnets Fe and FeSn, at 1.7 and 2.6 times the measured."}, "notes": ["BoltzTraP2 interpolated the bands from 677 irreducible k-points. The sums over the Fermi surface are at 300 K, without spin–orbit coupling. The plasma frequency is Drude's, unscreened. All electrons are taken to have one mean free path λ, which isn't calculated. Correlations that make electrons heavier are left out.", "These are the figures of the magnetic order that is given, and can change much with that order.", "The remaining notes are on the crystal's structure and ground state.", "A non-collinear magnetic order, of which none was calculated, may be lower.", "Without a U, r²SCAN can turn an insulating sulfide or selenide with moments into a metal, as r²SCAN did GaV₄S₈ in our tests, though most such metals had no gap in HSE06 either.", "r²SCAN can give a metal moments that are too large, or that the real one lacks, and can choose the wrong order.", "r²SCAN's large moments on Cr made several metals' volumes over 5% too large in our tests."], "caution": "The crystal's structure or ground state is in some doubt; see the notes after the results.", "structure": {"cell": {"a": 7.287, "c": 5.727}, "sites": [["Cr", "1a", 0, 0, 0], ["Cr", "1b", 0, 0, 0.5], ["Cr", "3e", 0.5, 0, 0], ["Se", "2d", "1/3", "2/3", 0.2325], ["Se", "6i", 0.1663, 0.8337, 0.7518]], "relaxed_in": "r²SCAN", "starting_structure": "a guess, made by putting other elements into another crystal's structure, and relaxing or resizing it with learned potentials"}, "values": {"plasma_frequency_eV": 1.92, "rms_fermi_velocity_1e5_m_per_s": 3.29, "resistivity_times_mean_free_path_1e-16_ohm_m2": 46.5, "lowest_plasma_frequency_eV": 1.45, "highest_plasma_frequency_eV": 2.12, "resistivity_times_mean_free_path_along_best_axis_1e-16_ohm_m2": 38.5, "resistivity_times_mean_free_path_along_worst_axis_1e-16_ohm_m2": 79.8, "spin_polarisation_of_current_percent": 72}, "ground_state": {"method": "r²SCAN", "program": "dft", "energy_above_hull_meV_per_atom": 23, "magnetic_order": "ferrimagnetic"}, "notes_on_the_results": {"notes": ["The plasma frequency is 2.12 eV in the ab plane and 1.45 along c, with a root mean square of 1.92.", "The resistivity times λ is 38.5 × 10⁻¹⁶ Ω m² in the ab plane and 79.8 along c, with a harmonic mean of 46.5.", "The mean plasma frequency is 1.78 eV for the majority spin and 0.72 eV for the minority spin, which add in squares. In these sums the two spins have 0.23 and 0.03 states per eV and atom, with root-mean-square velocities of 3.26 and 3.54 × 10⁵ m/s. With one relaxation time, the current's spin polarisation is 72%, in favour of the majority spin.", "The remaining notes are on the crystal's structure and ground state.", "Another structure of this formula, one from the Materials Project in space group C2/m, lies 18 meV per atom below the crystal.", "Against the structure on which the magnetic orders were first compared, the lowest one's relaxation strains the crystal by up to 3.7%."]}, "run_times": {"this_property": ["r²SCAN single point with band energies, 8 runs (13 atoms, 432 k-points, spin-polarised): from 35 s (bands at 51 k-points) to 89 s (bands at 320 k-points) on 16 vCPUs (Intel Xeon), summing to 8.4 min.", "BoltzTraP2, band interpolation and Boltzmann transport, 4 runs (13 atoms, 9 bands): from 3 s (51 irreducible k-points) to 6 s (677 irreducible k-points) on 4 vCPUs, summing to 15 s.", "Together these used 2.3 vCPU-hours."]}}